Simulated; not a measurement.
{"material": "amorphous SiO₂/largely crystalline HfO₂ with an oxide layer of Hg, at 3.6×10¹⁴ cations/cm²", "family": "thinner and thicker dipole layers between amorphous silica and largely crystalline hafnia", "design": {"dopant": "Hg", "codopant": null, "share": 50, "cations": 4}, "added_cations_1e14_per_cm2": {"Hg": 3.63}, "method": "Learned potentials made this structure. NEP89 quenched the two films, and PET-MAD relaxed them, and then, with every mass set to 25 u, melted the middle of the stack at 5000 K, held it at 3200 K for 4.5 ps, cooled it to 1400 K in 9 ps and then to 100 K, and relaxed it. r²SCAN at 500 eV (PAW, Γ point, dipole correction) then relaxed it for up to 12 steps, towards 0.12 eV/Å. Atoms tagged 0 stayed where the potentials put them, and those tagged 2 moved as one body. The undoped stacks' and crystalline oxides' values were calculated beforehand in the DFT code, with the same PAW files. A threshold shift is the vacuum step of a blank, which is the same stack with a layer of HfO₂, less this stack's. The blank's layer has as many cations as this one. What HSE06 adds to the blank is taken from a blank with eight. No cell was tested for whether bonds still join the silica to the hafnia.", "check_against_measurements": "At this dose the method failed its check. With La, Al and Y, mean shifts from the blank were 0.165 V off, where predicting no shift gives 0.166, though the three came out in the measured order. From the stack with no layer, which wasn't the check's zero, they were 0.05 V off. The measured values were interpolated or scaled from other doses, and the other elements and quantities are unchecked at this one. No measured shift was compared for Hg.", "limits": "There is no silicon channel, gate metal or fixed charge, and the layer was put at the interface by hand. The potentials have no explicit long-range electrostatics. PET-MAD's energies favour large dipoles more than r²SCAN's do, so it probably exaggerates differences between layers. The slab's free faces can set its gap. The melt's height is fixed by an assumed volume for each oxide, which the added thickness mostly repeats.", "note": "This is one small glass. Its step scatters from glass to glass by 0.6 to 1.2 V, depending on the layer, so only the mean of many is a prediction. A state's shares are as the DFT code divides it among the atoms, and another division would give other shares.", "zero_of_the_shifts": "The blank only adds HfO₂ to HfO₂, which should shift nothing, yet its vacuum step lies 0.21 ± 0.05 V from that of the stack with no layer, for an unknown cause. So the zero of these shifts is unsure by about that much, and those from the blank were mostly more negative than the measured ones.", "threshold_shift_of_all_cells_V": {"mean": -0.625, "standard_error": 0.087, "cells": 96, "mean_from_the_stack_with_no_layer": -0.365}, "r2SCAN": {"vacuum_step_hafnia_less_silica_eV": -1.635, "slab_gap_eV": 2.816, "highest_filled_state_shares": {"O": 0.9, "Si": 0.01, "Hf": 0.03, "Hg": 0.06}, "lowest_empty_state_shares": {"O": 0.5, "Si": 0.03, "Hf": 0.04, "Hg": 0.43}, "threshold_shift_V": -0.356, "largest_force_left_eV_per_angstrom": 0.12, "dopants": {"Hg": {"effective_coordination_number": 2.75, "oxygen_bond_angstrom": 2.101, "share_of_its_oxygens_on_Si": 0.62, "share_of_its_oxygens_on_Hf": 0.5}}, "Si_O_Si_bridges": 43, "oxygens_on_one_Si": 10, "O_O_bonds": 0}, "structure_from_the_learned_potentials": {"cell_angstrom": [10.5, 10.5, 27.0], "elements": "O O O Si O Si O Si O O O Si Si O Si O Si O O Si O O O Si Si O O O Si Si O Si O Si O Si O Si O Si O O Si O Si O O O O Si O O O O O O O O O O Si O Si O Si O O O O O Si O Hf Hf O Hf O O O O O O Hf O Hf Hf O Hf O Hf O O O O O Hf Hf Hf O O Hf O Hf O O O O Hf Hf O O O Hf O O O Hf O O Hf O O O Hf O O O O O O Hf O Hf O O O Hf O O Hf O O Hf O O Hg O Hg O Hg Hg O", "tags": "11101001101000111110100100000011100101010110010010110101001111001000111022211212212212111122111211121212112121212212112221222121211121221212122111111111", "positions_angstrom": [[2.681, 5.709, 9.7], [2.905, 1.192, 11.657], [4.547, 0.345, 9.668], [3.048, 6.274, 8.261], [5.978, 6.236, 9.913], [3.704, 4.766, 5.795], [3.866, 1.414, 7.306], [8.263, 2.331, 14.956], [9.598, 0.728, 18.122], [5.513, 8.206, 5.181], [6.56, 4.263, 11.814], [8.765, 9.824, 6.113], [5.03, 0.634, 8.123], [2.208, 0.648, 5.357], [3.429, 10.424, 10.839], [10.08, 10.474, 11.644], [5.712, 7.442, 8.845], [3.204, 5.01, 12.032], [8.751, 1.588, 9.486], [8.962, 6.721, 6.304], [6.353, 8.971, 12.434], [8.94, 5.704, 7.584], [10.147, 10.12, 5.269], [4.968, 9.168, 13.271], [7.987, 1.631, 8.1], [7.657, 6.452, 5.334], [0.04, 3.918, 8.741], [5.44, 9.821, 7.231], [5.764, 9.775, 5.624], [8.961, 4.293, 8.381], [7.62, 0.337, 11.194], [7.153, 9.241, 11.07], [0.884, 1.321, 9.053], [3.611, 1.467, 5.705], [2.461, 5.691, 5.192], [6.303, 4.692, 10.283], [8.666, 0.412, 7.303], [9.103, 1.091, 10.967], [1.766, 6.825, 7.439], [1.051, 10.198, 8.933], [6.324, 6.992, 7.378], [7.729, 4.352, 9.517], [3.27, 4.409, 10.496], [6.371, 1.542, 8.173], [6.106, 6.777, 5.772], [8.528, 8.368, 11.12], [8.414, 3.063, 7.451], [5.112, 5.533, 5.369], [2.284, 9.745, 9.885], [1.471, 6.856, 5.83], [6.356, 8.728, 9.684], [10.32, 9.27, 9.454], [4.819, 0.511, 5.029], [7.456, 0.972, 14.759], [8.879, 8.308, 6.709], [4.786, 3.987, 10.04], [3.632, 4.993, 7.416], [3.628, 3.132, 5.383], [3.912, 9.313, 11.98], [10.18, 2.43, 11.155], [10.05, 8.937, 11.023], [0.518, 7.974, 11.798], [1.202, 9.896, 5.775], [1.726, 8.403, 5.296], [6.997, 4.52, 13.355], [1.096, 9.805, 7.38], [4.09, 7.516, 8.459], [7.354, 10.024, 5.297], [5.761, 4.184, 14.383], [2.082, 3.32, 10.277], [0.633, 2.749, 9.796], [10.402, 6.494, 5.563], [4.146, 9.349, 21.537], [9.403, 9.344, 21.549], [5.293, 0.596, 21.971], [2.992, 9.306, 17.876], [1.752, 4.149, 18.228], [0.367, 2.344, 20.153], [1.697, 9.386, 16.354], [5.619, 5.848, 20.152], [5.289, 4.099, 21.966], [4.448, 5.685, 16.186], [4.142, 5.846, 21.537], [8.149, 2.345, 19.966], [5.796, 0.587, 15.898], [1.484, 0.596, 20.435], [6.998, 4.108, 18.358], [0.418, 7.608, 16.459], [1.727, 2.229, 16.464], [8.418, 5.856, 17.82], [0.37, 9.346, 20.154], [8.144, 5.848, 19.966], [1.784, 0.561, 18.344], [9.797, 5.74, 16.275], [4.253, 4.044, 18.075], [1.479, 7.595, 20.431], [5.754, 4.161, 16.654], [3.255, 2.216, 17.759], [6.995, 7.594, 18.3], [2.853, 0.601, 21.91], [0.436, 0.525, 16.692], [0.046, 7.591, 21.964], [3.111, 5.828, 17.807], [5.289, 7.597, 21.968], [1.789, 5.846, 16.317], [4.231, 0.319, 17.424], [8.107, 0.597, 21.928], [5.67, 7.42, 16.14], [4.144, 2.346, 21.539], [7.426, 6.058, 13.438], [2.892, 5.843, 19.948], [9.638, 9.445, 16.314], [1.48, 4.094, 20.432], [2.898, 9.357, 19.95], [4.764, 2.391, 16.236], [5.624, 9.349, 20.158], [8.399, 2.351, 17.963], [4.246, 7.753, 17.536], [2.849, 4.098, 21.906], [9.401, 2.342, 21.549], [0.364, 5.843, 20.149], [9.746, 2.144, 15.67], [8.104, 7.597, 21.923], [6.734, 4.097, 20.448], [0.046, 4.093, 21.967], [6.644, 9.226, 16.299], [2.896, 2.344, 19.948], [1.522, 3.84, 14.338], [2.85, 7.598, 21.9], [7.023, 0.67, 18.111], [8.174, 9.307, 17.776], [9.471, 7.6, 17.968], [9.398, 5.842, 21.548], [7.004, 5.886, 16.351], [8.103, 4.096, 21.922], [8.153, 9.354, 19.967], [0.638, 4.147, 16.479], [0.05, 0.594, 21.97], [1.764, 7.549, 18.294], [6.738, 0.598, 20.452], [7.434, 2.957, 16.236], [5.623, 2.347, 20.159], [6.734, 7.598, 20.449], [0.416, 7.56, 14.492], [8.197, 3.422, 13.752], [1.883, 6.587, 12.082], [4.885, 10.467, 14.265], [3.61, 4.365, 14.31], [4.877, 7.916, 14.326], [9.198, 6.844, 13.838], [1.961, 2.288, 13.045], [9.614, 3.941, 17.922]]}, "structure_after_r2SCAN": {"cell_angstrom": [10.5, 10.5, 27.0], "elements": "O O O Si O Si O Si O O O Si Si O Si O Si O O Si O O O Si Si O O O Si Si O Si O Si O Si O Si O Si O O Si O Si O O O O Si O O O O O O O O O O Si O Si O Si O O O O O Si O Hf Hf O Hf O O O O O O Hf O Hf Hf O Hf O Hf O O O O O Hf Hf Hf O O Hf O Hf O O O O Hf Hf O O O Hf O O O Hf O O Hf O O O Hf O O O O O O Hf O Hf O O O Hf O O Hf O O Hf O O Hg O Hg O Hg Hg O", "tags": "11101001101000111110100100000011100101010110010010110101001111001000111022211212212212111122111211121212112121212212112221222121211121221212122111111111", "positions_angstrom": [[2.637, 5.712, 9.69], [3.048, 1.028, 11.62], [4.581, 0.244, 9.634], [3.048, 6.274, 8.261], [5.93, 6.182, 9.9], [3.704, 4.766, 5.795], [3.866, 1.414, 7.306], [8.31, 1.895, 14.5], [9.696, 0.355, 17.649], [5.513, 8.206, 5.181], [6.467, 3.949, 11.594], [8.765, 9.824, 6.113], [5.03, 0.634, 8.123], [2.208, 0.648, 5.357], [3.457, 10.269, 10.747], [10.071, 10.401, 11.763], [5.706, 7.4, 8.834], [3.416, 5.037, 11.95], [8.754, 1.655, 9.494], [8.962, 6.721, 6.304], [6.392, 8.824, 12.31], [8.94, 5.704, 7.584], [10.147, 10.12, 5.269], [4.979, 8.936, 13.088], [7.987, 1.631, 8.1], [7.657, 6.452, 5.334], [0.04, 3.918, 8.741], [5.44, 9.821, 7.231], [5.764, 9.775, 5.624], [8.961, 4.293, 8.381], [7.681, 0.216, 11.058], [7.222, 9.134, 10.982], [0.977, 1.4, 8.954], [3.611, 1.467, 5.705], [2.461, 5.691, 5.192], [6.243, 4.61, 10.146], [8.666, 0.412, 7.303], [9.159, 0.991, 10.911], [1.766, 6.825, 7.439], [1.043, 10.276, 8.895], [6.324, 6.992, 7.378], [7.718, 4.376, 9.463], [3.279, 4.42, 10.436], [6.371, 1.542, 8.173], [6.106, 6.777, 5.772], [8.598, 8.268, 11.062], [8.414, 3.063, 7.451], [5.112, 5.533, 5.369], [2.257, 9.721, 9.799], [1.471, 6.856, 5.83], [6.414, 8.661, 9.613], [10.194, 9.565, 9.457], [4.819, 0.511, 5.029], [7.533, 0.547, 14.208], [8.879, 8.308, 6.709], [4.727, 3.949, 9.836], [3.632, 4.993, 7.416], [3.628, 3.132, 5.383], [3.912, 9.072, 11.808], [10.263, 2.31, 11.126], [10.087, 8.927, 10.972], [0.668, 7.872, 11.345], [1.202, 9.896, 5.775], [1.726, 8.403, 5.296], [7.083, 4.206, 13.054], [1.096, 9.805, 7.38], [4.09, 7.516, 8.459], [7.354, 10.024, 5.297], [5.882, 3.894, 14.104], [2.078, 3.326, 10.343], [0.653, 2.759, 9.776], [10.402, 6.494, 5.563], [4.256, 9.035, 21.064], [9.513, 9.03, 21.076], [5.403, 0.282, 21.498], [3.128, 9.035, 17.409], [1.868, 3.824, 17.757], [0.477, 2.03, 19.68], [1.841, 9.089, 15.869], [5.728, 5.534, 19.679], [5.399, 3.785, 21.494], [4.587, 5.414, 15.801], [4.252, 5.531, 21.064], [8.259, 2.03, 19.494], [5.96, 0.381, 15.579], [1.594, 0.282, 19.962], [7.141, 3.769, 17.882], [0.556, 7.32, 16.047], [1.791, 1.921, 15.979], [8.547, 5.534, 17.359], [0.48, 9.032, 19.681], [8.254, 5.534, 19.493], [1.869, 0.249, 17.866], [9.928, 5.492, 15.817], [4.359, 3.762, 17.666], [1.589, 7.281, 19.958], [5.852, 3.836, 16.244], [3.317, 1.946, 17.304], [7.102, 7.273, 17.813], [2.963, 0.287, 21.437], [0.554, 0.203, 16.21], [0.156, 7.276, 21.492], [3.238, 5.546, 17.377], [5.398, 7.282, 21.495], [1.932, 5.576, 15.881], [4.36, 0.058, 17.077], [8.217, 0.282, 21.455], [5.836, 7.145, 15.839], [4.253, 2.031, 21.066], [7.602, 5.72, 13.042], [3.002, 5.528, 19.475], [9.775, 9.089, 15.827], [1.59, 3.78, 19.959], [3.008, 9.043, 19.477], [4.767, 2.12, 15.815], [5.734, 9.035, 19.685], [8.528, 2.008, 17.493], [4.368, 7.449, 17.197], [2.959, 3.783, 21.433], [9.511, 2.028, 21.076], [0.474, 5.529, 19.676], [9.761, 1.748, 15.266], [8.214, 7.283, 21.45], [6.844, 3.783, 19.976], [0.156, 3.779, 21.494], [6.782, 8.96, 15.897], [3.006, 2.03, 19.476], [1.456, 3.702, 14.004], [2.96, 7.284, 21.427], [7.126, 0.36, 17.68], [8.327, 9.003, 17.312], [9.593, 7.296, 17.538], [9.508, 5.528, 21.075], [7.141, 5.556, 15.918], [8.213, 3.781, 21.45], [8.263, 9.04, 19.494], [0.754, 3.882, 16.007], [0.16, 0.279, 21.497], [1.852, 7.27, 17.82], [6.848, 0.283, 19.979], [7.377, 2.379, 15.804], [5.733, 2.032, 19.686], [6.843, 7.283, 19.976], [0.643, 7.211, 14.013], [8.272, 3.08, 13.392], [2.064, 6.654, 12.275], [4.869, 10.213, 14.088], [3.653, 4.259, 14.019], [4.894, 7.641, 14.081], [9.388, 6.483, 13.385], [1.984, 2.112, 12.87], [9.695, 3.625, 17.4]]}, "run_times": ["melt and quench of 2 cells with the learned potential PET-MAD, 64 runs (152 atoms): 1,968 to 5,319 s each on 4 vCPUs (AMD EPYC, Intel Xeon).", "r²SCAN relaxation, 122 runs (152 atoms): 125 to 1,780 s each on 16 vCPUs (AMD EPYC, Intel Xeon).", "HSE06 single point, 4 runs (152 atoms): 335 to 426 s each on 16 vCPUs (AMD EPYC)."]}